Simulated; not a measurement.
{"formula": "AlSb", "space_group": "F-43m", "property": "Bader charges", "method": {"name": "r²SCAN+rVV10, with Bader's analysis of the density", "program": "our DFT code", "known_error": "In our tests on over 100 crystals, our DFT code's and VASP's mean charges of an element differed by 0.01 e in the median, and by about 0.3 e at most, in perchlorates, where our DFT code's match a calculation with all the electrons."}, "notes": ["A Bader charge is not an oxidation state: in a salt it's usually smaller, and in an alloy it also counts how the atoms share the space.", "Our own script averages the atoms' charges, and gives any maximum of the density on a bond between two like atoms of a non-metal or metalloid to those atoms.", "The values leave out spin–orbit coupling.", "The remaining notes are on the crystal's structure and ground state.", "The gap in r²SCAN+rVV10 is typically 20 to 30% too narrow, by our tests.", "With spin–orbit coupling a gap in r²SCAN+rVV10 is usually too narrow, so it needn't be nearer the real one than the gap without."], "structure": {"cell": {"a": 6.159}, "sites": [["Al", "4a", 0, 0, 0], ["Sb", "4c", 0.25, 0.25, 0.25]], "relaxed_in": "r²SCAN+rVV10", "starting_structure": "a measured one from the Crystallography Open Database"}, "values": {"mean_charges_e": {"Al": 1.81, "Sb": -1.81}, "mean_basin_volumes_Å3": {"Al": 10.2, "Sb": 48.2}}, "ground_state": {"method": "r²SCAN+rVV10", "program": "our DFT code", "energy_above_hull_meV_per_atom": 0, "magnetic_order": "none"}, "run_times": {"this_property": ["Our DFT code, r²SCAN+rVV10 single point with Bader charges (2 atoms, 9×9×9 k-mesh): 4 s on 4 vCPUs (AMD EPYC)."]}}